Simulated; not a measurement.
{"formula": "LuTaO4", "space_group": "P2/c", "property": "Bader charges", "method": {"name": "r²SCAN, with Bader's analysis of the density", "program": "our DFT code", "known_error": "In our tests on over 100 crystals, our DFT code's and VASP's mean charges of an element differed by 0.01 e in the median, and by about 0.3 e at most, in perchlorates, where our DFT code's match a calculation with all the electrons."}, "notes": ["Sites are numbered by element in the order of the structure's list, and are given only where an element's atoms differ by 0.05 e or more.", "A Bader charge is not an oxidation state: in a salt it's usually smaller, and in an alloy it also counts how the atoms share the space.", "Our own script averages the atoms' charges, and gives any maximum of the density on a bond between two like atoms of a non-metal or metalloid to those atoms.", "The values leave out spin–orbit coupling.", "The remaining notes are on the crystal's structure and ground state.", "In a wide-gap oxide of Ti, V, Nb, Ta, Mo or W, the gap in r²SCAN is typically 0 to 15% below the measured edge of absorption, by our tests.", "With spin–orbit coupling a gap in r²SCAN is usually too narrow, so it needn't be nearer the real one than the gap without."], "values": {"mean_charges_e": {"Lu": 2.28, "Ta": 2.99, "O": -1.32}, "charges_of_unlike_sites_e": {"O1": -1.28, "O2": -1.35}, "mean_basin_volumes_Å3": {"Lu": 11.4, "Ta": 9.3, "O": 12.7}}, "structure": {"cell": {"a": 5.054, "b": 5.428, "c": 5.232, "beta": 96.04}, "sites": [["Lu", "2e", 0, 0.2309, 0.25], ["Ta", "2f", 0.5, 0.6967, 0.25], ["O", "4g", 0.2476, 0.0833, 0.595], ["O", "4g", 0.267, 0.4326, -0.0008]], "relaxed_in": "r²SCAN", "starting_structure": "a calculated one from the Materials Project"}, "ground_state": {"method": "r²SCAN", "program": "our DFT code", "energy_above_hull_meV_per_atom": 0, "magnetic_order": "none"}, "run_times": {"this_property": ["Our DFT code, r²SCAN single point with Bader charges (12 atoms, 280 k-points): 21 s on 4 vCPUs (AMD EPYC)."]}}